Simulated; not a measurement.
{"formula": "Zr(AsO4)F", "space_group": "C2/m", "property": "surface energy and band edges", "of": {"face": "(1 1 0)", "termination": "F, with O at 0.49 Å beneath it as cut"}, "method": {"name": "r²SCAN on a slab, with HSE06 for the band edges that are marked so", "program": "dft", "known_error": "In our tests on ten faces, ionisation energies were on average 0.4 eV off in HSE06 and 0.8 in r²SCAN, and up to 1.1 and 1.7 too low (MgO), and seven faces' affinities 0.3 and 0.4 eV off on average, and up to 0.9 and 1.2; the surface energy is untested."}, "notes": ["The band edges are the crystal's own, and leave out the face's states in the gap.", "The cut breaks 5.8 Zr–F (2.23 Å) and 5.8 Zr–O (2.12 Å) bonds per nm², for the two new faces together.", "The slab is bare and stoichiometric. A learned potential (PET-OMat) chose its cut and starting positions, from which r²SCAN relaxed it, with its middle held. A reconstruction may have been missed.", "The remaining notes are on the crystal's structure and ground state.", "The gap in r²SCAN is typically 20 to 30% too narrow, by our tests."], "caution": "Some of these results are doubtful; see the notes after them.", "values": {"surface_energy_J_per_m2": 0.59, "ionisation_energy_eV": 9.3, "electron_affinity_eV": 4.11, "ionisation_energy_hse06_eV": 10.26, "electron_affinity_hse06_eV": 3.76, "gap_at_face_eV": 5.03, "filled_surface_states_above_valence_top_eV": 0.16, "tensile_surface_stress_averaged_over_directions_N_per_m": 0.2, "outer_atoms_move_out_from_slab_middle_A": {"F": 0.47}}, "structure": {"cell": {"a": 8.833, "b": 6.705, "c": 6.443, "beta": 107.53}, "sites": [["Zr", "4i", 0.2155, 0, 0.1188], ["As", "4i", 0.3501, 0, 0.7072], ["O", "4i", 0.231, 0, 0.4547], ["O", "4i", 0.4574, 0, 0.2646], ["O", "8j", 0.1956, 0.3145, 0.1406], ["F", "4i", 0.0247, 0, 0.8334]], "relaxed_in": "r²SCAN", "starting_structure": "a calculated one from the Alexandria database", "slab": {"atoms": 42, "thickness_A": 15.7, "surface_cell": {"a": 5.54, "b": 6.44, "gamma": 103.9}}}, "ground_state": {"method": "r²SCAN", "program": "dft", "energy_above_hull_meV_per_atom": 0, "magnetic_order": "none"}, "notes_on_the_results": {"notes": ["Relaxing moves F atoms by up to 1.4 Å, so the values are of a face that has rearranged, and may no longer end as it was cut."]}, "run_times": {"this_property": ["The learned potential PET-OMat, first guess at the structure, which DFT may not use (14 atoms): 10 s on 4 vCPUs (AMD EPYC).", "The learned potential PET-OMat, screening and relaxations of candidate slabs, 3 runs (at most 128 atoms): from 81 s (1 face) to 11 min (13 faces) on 16 vCPUs (AMD EPYC), summing to 14 min.", "r²SCAN relaxation in a fixed cell, 6 runs (cell with vacuum): from 13 s (42 atoms, 9 k-points, 5 steps) to 44 s (84 atoms, 6 k-points, 5 steps) on 16 vCPUs, summing to 2.5 min.", "r²SCAN single point, 6 runs (cell with vacuum): from 11 s (56 atoms, 4 k-points) to 25 s (42 atoms, 16 k-points) on 16 vCPUs, summing to 2.0 min.", "r²SCAN single point, 6 runs: from 6 s (14 atoms, 4×4×4 k-mesh) to 19 s (28 atoms, 16 k-points, cell with vacuum) on 4 vCPUs (AMD EPYC), summing to 65 s.", "r²SCAN single point with band energies, 3 runs (cell with vacuum): from 21 s (42 atoms, 16 k-points, bands at 24 k-points) to 54 s (84 atoms, 12 k-points, bands at 20 k-points) on 16 vCPUs, summing to 1.8 min.", "r²SCAN single point with band energies, 2 runs (14 atoms, bands at 1 k-point): 5 s (30 k-points) and 5 s (45 k-points) on 4 vCPUs (AMD EPYC).", "HSE06 single point with band energies (14 atoms, 30 k-points, bands at 6 k-points): 15 s on 16 vCPUs (Intel Xeon).", "HSE06 single point, 3 runs (cell with vacuum): from 33 s (28 atoms, 6 k-points) to 61 s (56 atoms, 4 k-points) on 16 vCPUs (Intel Xeon), summing to 2.2 min.", "Together these used 6.3 vCPU-hours.", "These runs were for 3 cuts of its faces together."]}}